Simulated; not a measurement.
{"formula": "KLiSO4", "space_group": "P31c", "property": "phonon spectrum", "method": {"name": "harmonic phonons by finite displacements in r²SCAN", "program": "The DFT code for the forces and phonopy 4.13 for the interpolation, with our own scripts for the force constants and sums", "known_error": "In our tests of r²SCAN on insulators without moments, the highest optical frequency at Γ, without any longitudinal shift, was typically 1.3% from the measured one (91 crystals) and the entropy at 298 K 1.2% (62), with nine in ten within about 6 and 4%, but one soft polar mode was 30% too low."}, "notes": ["The force constants are from frozen waves at 4 distinct wavevectors, on a superlattice that is at least 10 Å across.", "The LO–TO splitting is from Born charges and ε∞ found by perturbation theory with r²SCAN.", "The optical frequencies at Γ are without the shift of the longitudinal modes.", "The sums over the modes are given whether or not the crystal survives to each temperature, and leave out anharmonicity and thermal expansion.", "An instability between the calculated wavevectors could be missed, as could a weak one to a uniform strain.", "The Debye temperature is that of a Debye spectrum with the same mean frequency, and can lie far from the usual one, which rests on the sound waves.", "The dispersion's lines are in the reciprocal axes of the conventional cell, and run from Γ up to the wave that doubles the primitive cell. A point with * is interpolated, which is least sure for the lowest branches, and can make a real mode imaginary. At ζ = 0 the longitudinal modes have their shift for that direction.", "The remaining notes are on the crystal's structure and ground state.", "The gap in r²SCAN is typically 20 to 30% too narrow, by our tests."], "values": {"has_imaginary_modes": false, "highest_frequency_cm-1": 1202, "optical_frequencies_at_gamma_cm-1": [40, 40, 68, 68, 107, 107, 129, 129, 132, 134, 134, 145, 169, 217, 224, 403, 409, 409, 415, 415, 423, 471, 471, 474, 474, 617, 626, 626, 629, 629, 629, 1008, 1010, 1115, 1115, 1116, 1116, 1116, 1200], "highest_longitudinal_frequency_at_gamma_cm-1": 1202, "frequencies_at_zone_boundary_cm-1": {"A": [46, 46, 46, 46, 88, 88, 88, 88, 105, 105, 128, 128, 128, 128, 162, 162, 220, 220, 412, 412, 412, 412, 447, 447, 472, 472, 472, 472, 625, 625, 628, 628, 628, 628, 1009, 1009, 1116, 1116, 1116, 1116, 1201, 1201], "M": [50, 79, 80, 87, 93, 103, 105, 111, 111, 122, 123, 133, 139, 143, 152, 161, 170, 183, 393, 394, 402, 407, 444, 447, 465, 470, 483, 486, 617, 621, 628, 632, 640, 643, 1011, 1011, 1117, 1124, 1130, 1144, 1175, 1192], "L": [54, 54, 83, 83, 92, 92, 109, 109, 121, 121, 126, 126, 140, 140, 156, 156, 182, 182, 393, 393, 405, 405, 445, 445, 467, 467, 488, 488, 618, 618, 630, 630, 641, 641, 1011, 1011, 1119, 1119, 1135, 1135, 1186, 1186]}, "dispersion_cm-1": {"(ζ, 0, 0)": {"ζ = 0": [0, 0, 0, 40, 40, 68, 68, 107, 107, 129, 132, 133, 134, 145, 161, 169, 217, 224, 403, 409, 410, 415, 423, 436, 471, 472, 474, 500, 617, 626, 629, 629, 629, 641, 1008, 1010, 1115, 1116, 1116, 1116, 1198, 1200], "ζ = 1/4*": [37, 48, 62, 68, 80, 90, 94, 109, 111, 123, 127, 129, 139, 142, 149, 157, 202, 205, 398, 400, 408, 411, 433, 439, 470, 471, 477, 493, 615, 619, 628, 631, 638, 645, 1010, 1010, 1114, 1122, 1125, 1131, 1185, 1195], "ζ = 1/2": [50, 79, 80, 87, 93, 103, 105, 111, 111, 122, 123, 133, 139, 143, 152, 161, 170, 183, 393, 394, 402, 407, 444, 447, 465, 470, 483, 486, 617, 621, 628, 632, 640, 643, 1011, 1011, 1117, 1124, 1130, 1144, 1175, 1192]}, "(ζ, ζ, 0)": {"ζ = 0": [0, 0, 0, 40, 40, 68, 68, 107, 107, 129, 132, 133, 134, 145, 161, 169, 217, 224, 403, 409, 410, 415, 423, 436, 471, 472, 474, 500, 617, 626, 629, 629, 629, 641, 1008, 1010, 1115, 1116, 1116, 1116, 1198, 1200], "ζ = 1/3*": [42, 82, 82, 85, 100, 100, 112, 114, 114, 123, 123, 129, 135, 153, 160, 160, 163, 163, 393, 393, 401, 409, 455, 455, 468, 468, 472, 478, 619, 619, 626, 626, 643, 649, 1012, 1012, 1121, 1121, 1140, 1159, 1172, 1172], "ζ = 1/2": [50, 79, 80, 87, 93, 103, 105, 111, 111, 122, 123, 133, 139, 143, 152, 161, 170, 183, 393, 394, 402, 407, 444, 447, 465, 470, 483, 486, 617, 621, 628, 632, 640, 643, 1011, 1011, 1117, 1124, 1130, 1144, 1175, 1192]}, "(0, 0, ζ)": {"ζ = 0": [0, 0, 0, 40, 40, 68, 68, 107, 107, 129, 129, 134, 134, 145, 161, 169, 218, 224, 409, 409, 415, 415, 423, 468, 471, 471, 474, 474, 621, 626, 626, 629, 629, 629, 1008, 1010, 1115, 1115, 1116, 1116, 1200, 1202], "ζ = 1/4*": [26, 26, 55, 55, 56, 64, 64, 106, 106, 126, 126, 132, 132, 137, 161, 165, 218, 222, 410, 410, 415, 415, 430, 462, 471, 471, 473, 473, 622, 627, 627, 628, 628, 628, 1009, 1009, 1115, 1115, 1116, 1116, 1200, 1202], "ζ = 1/2": [46, 46, 46, 46, 88, 88, 88, 88, 105, 105, 128, 128, 128, 128, 162, 162, 220, 220, 412, 412, 412, 412, 447, 447, 472, 472, 472, 472, 625, 625, 628, 628, 628, 628, 1009, 1009, 1116, 1116, 1116, 1116, 1201, 1201]}}, "density_of_states": {"bin_width_cm-1": 100, "percent_of_modes": [15, 27, 1, 3, 20, 0, 14, 0, 0, 0, 5, 14, 0]}, "mean_frequency_cm-1": 457, "mean_frequency_by_element_cm-1": {"K": 117, "Li": 429, "S": 685, "O": 491}, "debye_temperature_of_the_mean_frequency_K": 876, "widest_gap_cm-1": 359, "branch_groups": [{"branches": 18, "range_cm-1": [0, 224], "kinetic_energy_percent": {"O": 54, "K": 33, "S": 11}}, {"branches": 4, "range_cm-1": [392, 415], "kinetic_energy_percent": {"Li": 68, "O": 31}}, {"branches": 6, "range_cm-1": [423, 500], "kinetic_energy_percent": {"O": 56, "Li": 42}}, {"branches": 6, "range_cm-1": [612, 649], "kinetic_energy_percent": {"O": 72, "S": 21}}, {"branches": 2, "range_cm-1": [1008, 1012], "kinetic_energy_percent": {"O": 99}}, {"branches": 4, "range_cm-1": [1114, 1159], "kinetic_energy_percent": {"O": 56, "S": 44}}, {"branches": 2, "range_cm-1": [1172, 1202], "kinetic_energy_percent": {"O": 56, "S": 44}}], "zero_point_energy_meV_per_atom": 84.9, "vibrational_free_energy_meV_per_atom": {"50 K": 85, "100 K": 82, "200 K": 70, "298 K": 52, "600 K": -37, "1000 K": -207}, "vibrational_entropy_J_per_K_mol_atoms": {"50 K": 2.5, "100 K": 7.3, "200 K": 15.0, "298 K": 21.1, "600 K": 34.7, "1000 K": 46.3}, "isochoric_heat_capacity_J_per_K_mol_atoms": {"50 K": 4.8, "100 K": 8.9, "200 K": 13.7, "298 K": 16.9, "600 K": 21.7, "1000 K": 23.6}, "isochoric_specific_heat_at_298_K_J_per_g_K": 0.833, "mean_on_site_force_constant_N_per_m": {"K": 35, "Li": 80, "S": 1267, "O": 363}, "rms_displacement_along_one_axis_at_298_K_Å": {"K": 0.139, "Li": 0.128, "S": 0.103, "O": 0.164}, "rms_displacement_along_one_axis_at_0_K_Å": {"K": 0.064, "Li": 0.082, "S": 0.046, "O": 0.074}, "rms_displacement_by_axis_at_298_K_Å": {"K": {"c": 0.131, "perpendicular to c": 0.143}, "Li": {"c": 0.124, "perpendicular to c": 0.131}, "S": {"c": 0.1, "perpendicular to c": 0.105}, "O": {"c": 0.177, "perpendicular to c": 0.157}}}, "structure": {"cell": {"a": 5.11, "c": 8.706}, "sites": [["K", "2a", 0, 0, 0], ["Li", "2b", "1/3", "2/3", 0.1872], ["S", "2b", "1/3", "2/3", 0.7984], ["O", "2b", "1/3", "2/3", 0.9685], ["O", "6c", 0.0575, 0.3945, 0.7432]], "relaxed_in": "r²SCAN", "starting_structure": "a calculated one from the Materials Project"}, "ground_state": {"method": "r²SCAN", "program": "dft", "energy_above_hull_meV_per_atom": 0, "magnetic_order": "none"}, "notes_on_the_results": {"notes": ["The zone's boundary is listed only where a wave doubles the cell. The softest mode there has 60% of its kinetic energy on O, 19% on S and 16% on K, and moves the atoms mostly perpendicular to c. O moves furthest."]}, "run_times": {"this_property": ["r²SCAN single point, 15 runs (14 atoms, 96 k-points): 14 to 21 s each on 4 vCPUs (AMD EPYC), summing to 4.8 min.", "r²SCAN single point, 49 runs (28 atoms, 48 k-points): 10 to 16 s each on 16 vCPUs (AMD EPYC), summing to 9.6 min.", "r²SCAN DFPT permittivity and Born charges with their ground state (14 atoms, 48 k-points, further k-points of its own for the field's response): 13 s on 16 vCPUs (AMD EPYC).", "phonopy, phonon spectrum and thermal properties from given force constants (14 atoms): 10 s on 4 vCPUs (Intel Xeon).", "phonopy, phonon density of states from given force constants (14 atoms): 5 s on 4 vCPUs (Intel Xeon).", "phonopy, phonon dispersion from given force constants (14 atoms): 2 s on 4 vCPUs (Intel Xeon).", "Together these used 3.0 vCPU-hours."]}}